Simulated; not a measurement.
{"material": "amorphous SiO₂/largely crystalline HfO₂ with an oxide layer of 75% Dy and 25% Nb", "family": "dipole layers between amorphous silica and largely crystalline hafnia", "design": {"dopant": "Dy", "codopant": "Nb", "share": 25}, "added_cations_1e14_per_cm2": {"Dy": 5.44, "Nb": 1.81}, "method": "Learned potentials made this structure. NEP89 quenched the two films, and PET-MAD relaxed them, and then, with every mass set to 25 u, melted the middle of the stack at 5000 K, held it at 3200 K for 4.5 ps, cooled it to 1400 K in 9 ps and then to 100 K, and relaxed it. r²SCAN in our DFT code at 500 eV (PAW, Γ point, dipole correction) then relaxed it for up to 12 steps, towards 0.12 eV/Å. Atoms tagged 0 stayed where the potentials put them, and those tagged 2 moved as one body. The undoped stacks' and crystalline oxides' values were calculated beforehand in our DFT code, with the same PAW files. A threshold shift is the vacuum step of a blank, which is the same stack with a layer of HfO₂, less this stack's. The learned potential is poor for open 4f shells, so it melted Y in place of Dy, and only the DFT relaxation tells the two apart. There Dy is trivalent, with its 4f electrons held in the core, so their levels are left out of the gap.", "check_against_measurements": "This method missed its check: for six elements, differences between mean shifts were 0.32 V off, where 0.25 was allowed and predicting no change gives 0.44. That supports a large change's direction, and not its size. The other quantities are unchecked. Measured with Dy alone, in other stacks: about −0.25 V from a 1 nm cap, of which an unknown share reached the interface (Van Elshocht et al., Journal of Vacuum Science and Technology B 27, 209, 2009). No measured shift was compared for Nb.", "limits": "There is no silicon channel, gate metal or fixed charge, and the layer was put at the interface by hand. The potentials have no explicit long-range electrostatics. PET-MAD's energies favour large dipoles more than r²SCAN's do, so it probably exaggerates differences between layers. The slab's free faces can set its gap. The melt's height is fixed by an assumed volume for each oxide, which the added thickness mostly repeats.", "note": "This is one small glass. Its step scatters from glass to glass by 0.6 to 1.2 V, depending on the layer, so only the mean of many is a prediction. A state's shares are as our DFT code divides it among the atoms, and another division would give other shares.", "caution": "Some of these results are doubtful; see the notes after them.", "zero_of_the_shifts": "The blank only adds HfO₂ to HfO₂, which should shift nothing, yet its vacuum step lies 0.26 ± 0.05 V from that of the stack with no layer, for an unknown cause. So the zero of these shifts is unsure by about that much, and those from the blank were mostly more negative than the measured ones.", "threshold_shift_of_all_cells_V": {"mean": -0.32, "standard_error": 0.066, "cells": 128, "mean_from_the_stack_with_no_layer": -0.056}, "r2SCAN": {"vacuum_step_hafnia_less_silica_eV": -1.206, "slab_gap_eV": 3.857, "highest_filled_state_shares": {"Si": 0.0, "O": 0.94, "Hf": 0.05, "Dy": 0.01, "Nb": 0.0}, "lowest_empty_state_shares": {"Si": 0.01, "O": 0.35, "Hf": 0.01, "Dy": 0.06, "Nb": 0.57}, "threshold_shift_V": -0.41, "largest_force_left_eV_per_angstrom": 0.232, "dopants": {"Dy": {"effective_coordination_number": 4.92, "oxygen_bond_angstrom": 2.243, "share_of_its_oxygens_on_Si": 0.3, "share_of_its_oxygens_on_Hf": 0.67}, "Nb": {"effective_coordination_number": 4.21, "oxygen_bond_angstrom": 1.903, "share_of_its_oxygens_on_Si": 0.2, "share_of_its_oxygens_on_Hf": 0.4}}, "Si_O_Si_bridges": 42, "oxygens_on_one_Si": 12, "O_O_bonds": 0}, "structure_from_the_learned_potentials": {"cell_angstrom": [10.5, 10.5, 29.0], "elements": "Si O Si O O O O O O Si O O O O Si Si O Si O Si O O O O Si O Si Si O O Si O O Si Si Si O O O Si O Si O O O Si Si Si Si O O O O O O O O O O O Si Si O O Si O O Si O O O O Hf O O O O O O O O O O O Hf Hf Hf O Hf O O O O O Hf Hf O O Hf O Hf O O O Hf O O O O Hf Hf O O Hf O O O O Hf Hf O O Hf Hf O O Hf O O Hf O O O Hf Hf O O O Hf O Hf O Hf O O Dy Dy O O Dy O O Nb O O O O Dy Dy O O Nb Dy O O O", "tags": "1110101011001010111000011000011000001001101011011110011011100010000111001111212221121112122211122121222212112221222121112112111221111221122122221111111111111111111111", "positions_angstrom": [[4.527, 10.099, 17.604], [0.229, 0.953, 10.35], [0.875, 8.43, 11.075], [9.895, 1.526, 6.109], [5.517, 2.173, 14.527], [2.95, 8.216, 5.387], [7.356, 8.86, 16.656], [3.954, 6.67, 8.812], [8.361, 4.071, 12.241], [0.077, 0.608, 11.951], [7.539, 0.433, 5.34], [5.524, 9.154, 5.312], [10.362, 9.474, 11.858], [8.316, 4.594, 7.752], [5.877, 9.926, 10.602], [4.426, 3.384, 8.635], [3.988, 1.993, 12.449], [6.958, 5.27, 8.506], [2.386, 2.192, 10.296], [0.412, 2.685, 6.652], [1.203, 8.597, 7.298], [1.874, 0.763, 8.276], [1.94, 2.366, 6.236], [6.388, 6.777, 8.056], [6.532, 6.231, 13.92], [10.326, 4.081, 6.087], [7.068, 9.426, 5.782], [8.041, 10.284, 8.382], [0.317, 2.795, 8.281], [5.46, 8.488, 9.932], [9.76, 3.356, 12.706], [9.375, 7.399, 7.332], [2.1, 6.208, 6.881], [9.219, 7.242, 5.715], [4.06, 9.236, 6.042], [2.875, 1.327, 7.086], [0.912, 5.304, 16.419], [3.12, 4.274, 8.306], [8.546, 5.795, 5.39], [8.063, 5.43, 11.397], [3.071, 0.221, 18.047], [1.636, 7.568, 6.108], [5.94, 9.852, 12.202], [5.764, 4.244, 8.282], [7.106, 5.294, 10.122], [3.891, 1.841, 10.818], [8.265, 1.59, 6.218], [5.112, 7.762, 8.526], [0.524, 5.576, 10.919], [4.72, 3.077, 10.191], [7.341, 10.254, 9.856], [0.289, 7.352, 5.182], [3.415, 0.221, 6.043], [9.445, 5.912, 10.699], [0.996, 6.893, 11.799], [9.588, 9.929, 8.046], [7.349, 6.39, 12.517], [4.646, 0.497, 10.303], [9.928, 3.407, 14.326], [7.849, 1.303, 7.796], [10.303, 8.498, 8.096], [2.657, 5.803, 8.356], [1.468, 5.659, 9.565], [7.112, 9.356, 7.414], [8.732, 4.411, 6.209], [4.313, 8.902, 7.593], [8.168, 8.371, 5.181], [1.145, 1.755, 9.315], [2.411, 8.819, 11.188], [0.16, 8.171, 9.63], [4.19, 2.051, 7.732], [7.878, 3.098, 5.716], [2.716, 7.542, 19.833], [6.273, 6.478, 18.008], [9.539, 3.796, 18.107], [7.819, 0.865, 19.998], [0.792, 4.365, 23.818], [4.449, 3.212, 19.296], [4.293, 4.365, 23.818], [0.793, 9.614, 23.819], [9.545, 1.956, 21.809], [4.249, 0.956, 20.294], [0.805, 3.328, 19.996], [7.793, 9.613, 23.818], [7.977, 10.394, 17.972], [5.927, 7.657, 19.752], [5.731, 7.759, 16.246], [4.294, 9.614, 23.818], [0.796, 4.843, 18.568], [6.044, 9.931, 21.999], [6.042, 1.958, 21.809], [9.544, 9.931, 21.998], [7.813, 6.141, 20.168], [9.426, 6.361, 18.079], [0.905, 10.191, 18.118], [2.542, 8.463, 23.389], [4.29, 7.174, 23.756], [2.098, 6.798, 14.368], [9.544, 3.214, 23.391], [6.511, 3.995, 17.27], [4.294, 5.799, 22.288], [7.796, 4.364, 23.819], [7.796, 7.172, 23.759], [4.295, 1.924, 23.766], [9.514, 7.646, 19.641], [2.543, 4.683, 22.0], [5.8, 0.453, 18.24], [3.08, 9.344, 13.918], [9.544, 4.678, 21.996], [6.044, 3.214, 23.392], [9.544, 8.463, 23.39], [7.785, 1.219, 16.548], [0.794, 7.172, 23.763], [4.295, 0.552, 22.293], [2.538, 7.209, 21.805], [4.402, 6.063, 20.069], [0.794, 1.923, 23.764], [2.988, 3.536, 14.842], [7.821, 4.954, 18.49], [9.474, 2.351, 19.686], [2.545, 1.961, 21.811], [4.794, 8.504, 18.005], [1.285, 9.867, 14.677], [2.544, 3.216, 23.393], [9.495, 1.785, 12.313], [0.664, 6.109, 20.173], [2.615, 2.103, 19.622], [6.045, 4.681, 22.001], [6.044, 7.207, 21.807], [5.946, 1.93, 19.728], [9.656, 9.047, 17.887], [10.189, 8.795, 14.696], [7.611, 3.374, 19.756], [7.795, 0.549, 22.291], [0.793, 5.801, 22.289], [1.113, 0.734, 19.942], [9.779, 0.995, 18.261], [7.794, 1.922, 23.761], [0.795, 0.551, 22.292], [1.653, 8.473, 16.636], [7.796, 5.798, 22.289], [9.547, 7.206, 21.807], [6.044, 8.464, 23.389], [2.545, 9.935, 22.002], [7.389, 6.559, 15.29], [4.842, 0.156, 13.857], [3.318, 7.453, 12.697], [1.109, 0.71, 16.176], [4.831, 9.805, 15.998], [7.258, 2.944, 15.507], [1.118, 0.753, 13.196], [0.457, 4.172, 11.82], [2.207, 6.718, 16.159], [4.094, 6.368, 16.271], [4.252, 8.631, 20.337], [5.37, 7.387, 14.088], [7.7, 8.677, 19.552], [4.465, 4.983, 18.068], [9.162, 7.706, 16.137], [2.467, 6.169, 18.283], [3.87, 5.104, 12.63], [4.325, 3.641, 13.61], [1.106, 2.976, 15.782], [2.121, 3.306, 17.872], [1.001, 8.598, 19.503], [6.017, 4.679, 14.148]]}, "structure_after_r2SCAN": {"cell_angstrom": [10.5, 10.5, 29.0], "elements": "Si O Si O O O O O O Si O O O O Si Si O Si O Si O O O O Si O Si Si O O Si O O Si Si Si O O O Si O Si O O O Si Si Si Si O O O O O O O O O O O Si Si O O Si O O Si O O O O Hf O O O O O O O O O O O Hf Hf Hf O Hf O O O O O Hf Hf O O Hf O Hf O O O Hf O O O O Hf Hf O O Hf O O O O Hf Hf O O Hf Hf O O Hf O O Hf O O O Hf Hf O O O Hf O Hf O Hf O O Dy Dy O O Dy O O Nb O O O O Dy Dy O O Nb Dy O O O", "tags": "1110101011001010111000011000011000001001101011011110011011100010000111001111212221121112122211122121222212112221222121112112111221111221122122221111111111111111111111", "positions_angstrom": [[5.079, 10.466, 17.288], [0.109, 1.048, 10.259], [0.767, 8.377, 11.121], [9.895, 1.526, 6.109], [6.067, 2.584, 14.07], [2.95, 8.216, 5.387], [7.935, 9.238, 16.25], [3.954, 6.67, 8.812], [8.461, 4.105, 12.173], [0.097, 0.649, 11.844], [7.539, 0.433, 5.34], [5.524, 9.154, 5.312], [10.295, 9.548, 11.768], [8.316, 4.594, 7.752], [5.878, 9.944, 10.51], [4.426, 3.384, 8.635], [4.132, 2.146, 12.431], [6.955, 5.266, 8.489], [2.38, 2.171, 10.305], [0.412, 2.685, 6.652], [1.203, 8.597, 7.298], [1.874, 0.763, 8.276], [1.94, 2.366, 6.236], [6.388, 6.783, 8.034], [7.0, 6.529, 13.694], [10.326, 4.081, 6.087], [7.068, 9.426, 5.782], [8.041, 10.284, 8.382], [0.317, 2.795, 8.281], [5.393, 8.484, 9.922], [9.883, 3.402, 12.615], [9.375, 7.399, 7.332], [2.1, 6.208, 6.881], [9.219, 7.242, 5.715], [4.06, 9.236, 6.042], [2.875, 1.327, 7.086], [1.469, 5.738, 15.982], [3.12, 4.274, 8.306], [8.546, 5.795, 5.39], [8.2, 5.412, 11.219], [3.643, 0.64, 17.688], [1.636, 7.568, 6.108], [6.021, 9.728, 12.077], [5.764, 4.244, 8.282], [7.059, 5.294, 10.107], [3.885, 1.87, 10.848], [8.265, 1.59, 6.218], [5.102, 7.741, 8.493], [0.536, 5.577, 10.837], [4.724, 3.075, 10.176], [7.331, 10.268, 9.831], [0.289, 7.352, 5.182], [3.415, 0.221, 6.043], [9.506, 5.634, 10.301], [0.634, 6.876, 11.81], [9.588, 9.929, 8.046], [7.774, 6.586, 12.267], [4.634, 0.507, 10.325], [10.093, 3.612, 14.218], [7.849, 1.303, 7.796], [10.303, 8.498, 8.096], [2.657, 5.803, 8.356], [1.56, 5.733, 9.584], [7.112, 9.356, 7.414], [8.732, 4.411, 6.209], [4.313, 8.902, 7.593], [8.168, 8.371, 5.181], [1.144, 1.771, 9.297], [2.325, 8.713, 11.184], [0.117, 8.157, 9.624], [4.19, 2.051, 7.732], [7.878, 3.098, 5.716], [3.405, 8.039, 19.365], [6.872, 6.894, 17.605], [10.167, 4.191, 17.639], [8.444, 1.308, 19.529], [1.418, 4.838, 23.356], [5.031, 3.644, 18.866], [4.92, 4.838, 23.356], [1.419, 10.087, 23.357], [10.171, 2.428, 21.347], [4.872, 1.419, 19.844], [1.419, 3.813, 19.578], [8.419, 10.086, 23.356], [8.571, 10.788, 17.54], [6.572, 8.109, 19.337], [6.299, 8.142, 15.91], [4.921, 10.086, 23.356], [1.396, 5.303, 18.148], [6.67, 10.404, 21.537], [6.668, 2.43, 21.347], [10.171, 10.403, 21.536], [8.425, 6.583, 19.72], [10.054, 6.754, 17.667], [1.484, 10.612, 17.677], [3.169, 8.936, 22.927], [4.916, 7.646, 23.294], [2.796, 7.266, 13.928], [10.17, 3.687, 22.929], [7.089, 4.362, 16.944], [4.92, 6.271, 21.826], [8.422, 4.837, 23.357], [8.422, 7.645, 23.297], [4.921, 2.396, 23.303], [10.169, 8.077, 19.202], [3.169, 5.155, 21.538], [6.383, 0.771, 17.893], [3.647, 9.787, 13.554], [10.171, 5.151, 21.534], [6.67, 3.686, 22.93], [10.171, 8.935, 22.928], [8.246, 1.59, 16.136], [1.42, 7.645, 23.301], [4.921, 1.024, 21.831], [3.164, 7.682, 21.343], [5.014, 6.54, 19.626], [1.421, 2.396, 23.302], [3.406, 3.953, 14.551], [8.442, 5.348, 18.08], [10.137, 2.752, 19.22], [3.172, 2.434, 21.348], [5.245, 8.837, 17.651], [1.855, 10.163, 14.331], [3.17, 3.688, 22.931], [9.553, 1.804, 12.389], [1.242, 6.574, 19.728], [3.223, 2.545, 19.182], [6.671, 5.154, 21.538], [6.671, 7.679, 21.345], [6.566, 2.382, 19.263], [10.269, 9.436, 17.45], [10.824, 9.012, 14.357], [8.27, 3.805, 19.353], [8.421, 1.021, 21.829], [1.419, 6.273, 21.827], [1.629, 1.23, 19.503], [10.372, 1.42, 17.745], [8.42, 2.395, 23.299], [1.421, 1.024, 21.83], [2.327, 8.886, 16.242], [8.422, 6.27, 21.827], [10.173, 7.679, 21.345], [6.67, 8.936, 22.926], [3.171, 10.407, 21.539], [7.949, 6.834, 14.997], [5.384, 0.539, 13.659], [4.072, 7.98, 12.304], [1.706, 1.091, 15.759], [5.386, 10.182, 15.693], [7.8, 3.358, 15.115], [1.382, 0.866, 12.797], [0.563, 4.159, 11.719], [2.801, 7.111, 15.719], [4.67, 6.736, 15.881], [4.918, 9.116, 19.974], [5.943, 7.763, 13.849], [8.329, 9.112, 19.112], [5.078, 5.425, 17.666], [9.705, 8.016, 15.758], [3.058, 6.584, 17.865], [4.409, 5.424, 12.286], [4.743, 3.981, 13.32], [1.536, 3.348, 15.524], [2.675, 3.695, 17.44], [1.641, 9.051, 19.079], [6.375, 5.053, 13.985]]}, "notes_on_the_results": {"known_limit": "Where our DFT code holds a lanthanide's 4f shell in the core, it uses pslibrary's PAW files with an added f projector. That projector was set by agreement with VASP, so a repeat in VASP isn't wholly independent. "}, "run_times": ["melt and quench of 2 cells with the learned potential PET-MAD, 64 runs (166 atoms): 2,020 to 5,031 s each on 4 vCPUs (AMD EPYC, Intel Xeon).", "r²SCAN relaxation in our DFT code, 128 runs (166 atoms): 117 to 952 s each on 16 vCPUs (AMD EPYC, Intel Xeon).", "HSE06 single point in our DFT code, 4 runs (166 atoms): 514 to 1,185 s each on 16 vCPUs (AMD EPYC, Intel Xeon)."]}